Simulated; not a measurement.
{"formula": "BaSb2F12", "space_group": "P-1", "property": "orbital make-up of the electronic states", "method": {"name": "r²SCAN+rVV10, with Löwdin's projections of the states", "program": "our DFT code", "known_error": "In our tests on 61 crystals, our DFT code and VASP agreed within 0.05 eV on a centre and 1 point on a share nine times in ten, but another choice of orbitals often changes a share by 10 to 60% of itself, and typically moves a centre by 0.1 eV, or by 0.3 for an early metal's d and 0.7 for a metal's p."}, "notes": ["Our DFT code projects the states on free atoms' orbitals, made orthogonal by Löwdin's method, and our own script averages over energy, so counts and shares are approximate.", "A shell's centre is the mean energy of the middle 80% of its filled states, over all its element's atoms, and its marks are the means around their 10% and 90% points. Its count includes its share of the bonds, so a formally empty shell has one too.", "What a shell has below the lowest energy that is counted, as in the 2s bands of N, O and F, is left out, so its count can be short.", "Energies are from the valence-band top, and states are counted down to −12 eV, or −17 for Ba 5p and Sb 5s. A shell may have gaps between its marks, so its centre is a mean and needn't be a level. Weight in a distant band can pull a mark far out, and the centre too.", "The shares of the highest filled and the lowest empty state are means over any states that are degenerate with them. Those within 0.3 eV can differ, since a flatter band nearby can outweigh that state.", "The rest of the states lies in shells that aren't named, such as most elements' outer s, or in no orbital, as between the atoms. Most metals' empty p shells aren't projected on, so their neighbours' counts and shares take in part of that weight.", "The empty d shell of Ba is projected on for the shares, and not for the counts.", "The d shell of Ba is wide enough to take in part of the neighbours' states, so its weight in the filled states can be too high.", "These states are calculated without spin–orbit coupling, which would split Ba 5p and Sb 5p.", "The remaining notes are on the crystal's structure and ground state.", "The gap of a halide in r²SCAN+rVV10 is typically 25 to 35% too narrow, by our tests."], "structure": {"cell": {"a": 4.916, "b": 4.923, "c": 8.864, "alpha": 101.96, "beta": 91.98, "gamma": 96.95}, "sites": [["Ba", "1a", 0, 0, 0], ["Sb", "2i", 0.4023, 0.3105, 0.7181], ["F", "2i", 0.1253, 0.4637, 0.8501], ["F", "2i", 0.1724, 0.9657, 0.7027], ["F", "2i", 0.2405, 0.4017, 0.547], ["F", "2i", 0.3116, 0.8524, 0.3812], ["F", "2i", 0.3781, 0.336, 0.2176], ["F", "2i", 0.4593, 0.7797, 0.092]], "relaxed_in": "r²SCAN+rVV10", "starting_structure": "a calculated one from the Materials Project"}, "values": {"filled_shells": {"Ba 5p": {"electrons_per_atom": 6.0, "centre_eV": -8.36, "lower_mark_eV": -8.4, "upper_mark_eV": -7.0}, "Sb 5s": {"electrons_per_atom": 0.6, "centre_eV": -6.57, "lower_mark_eV": -6.7, "upper_mark_eV": -6.4}, "Sb 5p": {"electrons_per_atom": 0.8, "centre_eV": -3.49, "lower_mark_eV": -3.8, "upper_mark_eV": -2.1}, "F 2p": {"electrons_per_atom": 5.6, "centre_eV": -1.41, "lower_mark_eV": -3.8, "upper_mark_eV": -0.2}}, "shares_within_0.3_eV_of_the_valence_band_top_percent": {"F 2p": 99, "the rest": 1}, "shares_within_0.3_eV_of_the_conduction_band_bottom_percent": {"Sb 5s": 42, "F 2p": 31, "Sb 5p": 1, "Ba 5d": 1, "the rest": 25}, "shares_of_the_highest_filled_state_percent": {"F 2p": 99, "the rest": 1}, "shares_of_the_lowest_empty_state_percent": {"Sb 5s": 40, "F 2p": 29, "the rest": 31}}, "ground_state": {"method": "r²SCAN+rVV10", "program": "our DFT code", "energy_above_hull_meV_per_atom": 0, "magnetic_order": "none"}, "notes_on_the_results": {"notes": ["The highest energy at which Ba 5p holds most of the states is −8.24 eV, and the next band begins 1.45 eV above that.", "The remaining notes are on the crystal's structure and ground state.", "The crystal's relaxation began in space group P1 with 15 atoms in the primitive cell, and ended within 0.03 Å of the higher symmetry of space group P-1."]}, "run_times": {"this_property": ["Our DFT code, r²SCAN+rVV10 single point with density of states, 2 runs (15 atoms, 90 k-points, 1,008-point k-mesh for the density of states): 64 to 96 s each on 16 vCPUs (AMD EPYC).", "Of these, the runs added for the analysis of the shells (methods run: r²SCAN+rVV10) used 17 vCPU-minutes.", "Of these, the runs added for the analysis of the band edges (methods run: r²SCAN+rVV10) used 26 vCPU-minutes.", "A calculation may also rest on runs that weren't added for it."]}}